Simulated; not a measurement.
{"formula": "SnNb3S6", "space_group": "P6_322", "property": "core-level shift in X-ray photoemission", "of": {"line": "S 2p", "reference": "2H-TaS₂, in space group 194"}, "method": {"name": "r²SCAN without spin–orbit coupling, with a core electron lifted to the Fermi level on one atom in a supercell of 60 atoms, and the valence electrons relaxed (ΔSCF). Our own script subtracts the reference crystal's result", "program": "VASP 6.6.1", "known_error": "In our tests on 43 lines of metals it missed the measured shifts by 0.3 eV on average, and Pd's and Pt's in intermetallics were about 0.6 too high."}, "notes": ["A positive shift is a higher binding energy than the reference's. The initial-state part is from the level's depth in the ground state, and the screening part is positive where the hole is screened less well than in the reference. Satellites, vibrations and surfaces are left out.", "The level's depth is from the crystal's own cell, and the screening part from two runs of the supercell with the same settings, with the hole and without. There the hole's atom is a species of its own, and the others may have softer PAW files.", "The reference was calculated at its measured structure."], "values": {"binding_energy_from_the_fermi_level_eV": 161.27, "binding_energy_shift_eV": 0.46, "initial_state_part_eV": 0.45, "screening_part_eV": 0.01, "counted_from": "the Fermi level", "reference_counted_from": "the Fermi level"}, "structure": {"cell": {"a": 5.827, "c": 14.481}, "sites": [["Sn", "2c", "1/3", "2/3", 0.25], ["Nb", "2a", 0, 0, 0], ["Nb", "4f", "1/3", "2/3", 0.5012], ["S", "12i", -0.0003, 0.3325, 0.6072]], "relaxed_in": "r²SCAN", "starting_structure": "a calculated one from the Materials Project"}, "ground_state": {"method": "r²SCAN", "program": "our DFT code", "energy_above_hull_meV_per_atom": 0, "magnetic_order": "none"}, "run_times": {"this_property": ["VASP, r²SCAN ground state with its core levels, 2 runs: 26 s (6 atoms, 900 k-points) and 7.9 min (20 atoms, 324 k-points) on 16 vCPUs.", "VASP, r²SCAN ΔSCF core-level binding energy from a ground state and a core-hole run, 2 runs: 13 min (54 atoms, 48 k-points) and 29 min (60 atoms, 3×3×3 k-mesh) on 16 vCPUs.", "Together these used 14 vCPU-hours.", "Its runs, timed or not, include those on its reference."]}}